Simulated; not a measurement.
{"formula": "Sr3Mg2Bi4", "space_group": "C2/m", "property": "Bader charges", "method": {"name": "r²SCAN+rVV10, with Bader's analysis of the density", "program": "our DFT code", "known_error": "In our tests on over 100 crystals, our DFT code's and VASP's mean charges of an element differed by 0.01 e in the median, and by about 0.3 e at most, in perchlorates, where our DFT code's match a calculation with all the electrons."}, "notes": ["Sites are numbered by element in the order of the structure's list, and are given only where an element's atoms differ by 0.05 e or more.", "A Bader charge is not an oxidation state: in a salt it's usually smaller, and in an alloy it also counts how the atoms share the space.", "Our own script averages the atoms' charges, and gives any maximum of the density on a bond between two like atoms of a non-metal or metalloid to those atoms.", "Electrons between the atoms, as in an electride, count as an atom's unless the density has a maximum there.", "The values leave out spin–orbit coupling."], "values": {"mean_charges_e": {"Sr": 1.39, "Mg": 1.46, "Bi": -1.77}, "charges_of_unlike_sites_e": {"Bi1": -2.07, "Bi2": -1.48}, "mean_basin_volumes_Å3": {"Sr": 21.9, "Mg": 8.6, "Bi": 53.9}}, "structure": {"cell": {"a": 14.62, "b": 4.584, "c": 10.176, "beta": 118.95}, "sites": [["Sr", "2a", 0, 0, 0], ["Sr", "4i", 0.379, 0, 0.2969], ["Mg", "4i", 0.3078, 0, 0.6385], ["Bi", "4i", 0.0835, 0, 0.3962], ["Bi", "4i", 0.3065, 0, 0.9242]], "relaxed_in": "r²SCAN+rVV10", "starting_structure": "a calculated one from the Alexandria database"}, "ground_state": {"method": "r²SCAN+rVV10", "program": "our DFT code", "energy_above_hull_meV_per_atom": 98, "magnetic_order": "none"}, "notes_on_the_results": {"notes": ["The remaining notes are on the crystal's structure and ground state.", "Another structure of this formula, one from Alexandria in space group C2/m too but with its atoms arranged differently, lies 73 meV per atom below the crystal."]}, "run_times": {"this_property": ["Our DFT code, r²SCAN+rVV10 single point with Bader charges (9 atoms, 288 k-points): 15 s on 16 vCPUs (Intel Xeon)."]}}